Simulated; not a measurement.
{"formula": "Ni2AuAl", "space_group": "P4/mmm", "property": "Bader charges", "method": {"name": "r²SCAN, with Bader's analysis of the density", "program": "our DFT code", "known_error": "In our tests on over 100 crystals, our DFT code's and VASP's mean charges of an element differed by 0.01 e in the median, and by about 0.3 e at most, in perchlorates, where our DFT code's match a calculation with all the electrons."}, "notes": ["A Bader charge is not an oxidation state: in a salt it's usually smaller, and in an alloy it also counts how the atoms share the space.", "Our own script averages the atoms' charges, and gives any maximum of the density on a bond between two like atoms of a non-metal or metalloid to those atoms.", "Electrons between the atoms, as in an electride, count as an atom's unless the density has a maximum there.", "The values leave out spin–orbit coupling."], "values": {"mean_charges_e": {"Ni": -0.29, "Au": -1.33, "Al": 1.91}, "mean_basin_volumes_Å3": {"Ni": 12.5, "Au": 19.9, "Al": 6.0}}, "structure": {"cell": {"a": 3.761, "c": 3.602}, "sites": [["Ni", "2e", 0, 0.5, 0.5], ["Au", "1a", 0, 0, 0], ["Al", "1c", 0.5, 0.5, 0]], "relaxed_in": "r²SCAN", "starting_structure": "a calculated one, made by putting other elements into a structure from the Materials Project or the Crystallography Open Database and relaxing it with the learned potential PET-OMat"}, "ground_state": {"method": "r²SCAN", "program": "our DFT code", "energy_above_hull_meV_per_atom": 30, "magnetic_order": "none"}, "run_times": {"this_property": ["Our DFT code, r²SCAN single point with Bader charges (4 atoms, 4,050 k-points): 21 s on 4 vCPUs (AMD EPYC)."]}}